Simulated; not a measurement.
{"material": "amorphous Mo₇₂Ti₁₆Nb₁₂", "nominal_atomic_percent": {"Mo": 72.0, "Nb": 12.0, "Ti": 16.0}, "how_its_cells_were_made": "The learned potential PET-MAD-S 1.6 cooled 6 melts of about 100 atoms (starting temperature 2100 to 2500 K) at 17 to 180 K/ps, with its pressure corrected to DFT's, to 45% of their starting temperature, and then to 300 K in a few ps. VASP, in r²SCAN at one k-point, without spin, then relaxed each glass's atoms and volume at 0 K. So fast a quench leaves more disorder than a real glass has, and the composition may really crystallise or unmix.", "cell": "Number 1 of 6. One cell's values scatter about the glass's.", "atoms_in_the_cell": {"Mo": 72, "Nb": 12, "Ti": 16}, "structure": {"method": "A learned potential's quench, relaxed in r²SCAN by VASP.", "cubic_cell_side_angstrom": 11.833, "positions_angstrom": {"Mo": [[6.46, 1.75, 2.83], [4.48, 6.06, 9.5], [3.49, 7.78, 2.78], [7.77, 5.54, 1.46], [9.22, 7.65, 6.93], [2.0, 8.91, 7.13], [7.35, 5.49, 5.96], [4.93, 5.79, 6.59], [10.82, 3.62, 7.08], [4.63, 1.01, 5.14], [8.93, 2.88, 9.43], [3.08, 5.75, 4.3], [6.99, 8.19, 1.47], [9.79, 5.36, 5.43], [4.15, 8.16, 5.44], [10.38, 2.87, 4.46], [1.02, 11.43, 7.83], [0.85, 6.26, 2.58], [3.94, 10.29, 4.23], [11.16, 10.36, 3.85], [4.27, 3.46, 3.35], [9.72, 4.87, 11.46], [5.83, 3.35, 5.5], [3.24, 2.45, 0.68], [1.1, 1.21, 0.92], [8.28, 0.29, 0.94], [2.66, 1.51, 7.36], [7.46, 1.06, 5.16], [6.42, 4.05, 8.25], [11.09, 1.55, 8.5], [11.54, 4.44, 9.72], [3.84, 10.97, 7.13], [0.36, 8.92, 11.27], [0.56, 5.14, 5.06], [10.69, 7.58, 4.21], [8.98, 0.15, 10.25], [1.67, 2.35, 10.15], [3.84, 3.76, 8.26], [2.54, 6.28, 6.92], [5.34, 0.62, 0.39], [6.75, 1.67, 10.42], [0.35, 0.84, 3.42], [1.45, 8.2, 4.68], [0.78, 2.07, 5.77], [7.94, 3.83, 3.61], [0.37, 6.35, 0.06], [2.61, 11.21, 0.07], [3.09, 5.18, 1.55], [4.74, 3.35, 10.58], [7.13, 4.68, 10.69], [11.83, 8.69, 1.92], [1.32, 4.06, 7.86], [10.55, 0.54, 5.91], [1.83, 10.3, 2.36], [10.37, 5.0, 2.65], [6.2, 8.83, 3.78], [0.57, 3.87, 0.55], [11.33, 9.46, 6.19], [8.3, 6.98, 3.81], [6.16, 10.57, 6.25], [8.32, 2.82, 0.67], [10.7, 2.01, 11.24], [6.99, 10.36, 11.65], [10.52, 2.36, 1.95], [9.22, 0.51, 3.36], [7.82, 7.33, 11.07], [2.55, 4.91, 10.81], [6.79, 7.97, 6.16], [8.94, 9.67, 2.43], [8.13, 0.37, 7.73], [9.08, 5.24, 8.28], [11.71, 8.99, 8.79]], "Nb": [[4.55, 9.83, 1.37], [3.41, 0.77, 2.82], [5.15, 6.37, 0.38], [5.75, 3.73, 1.29], [5.33, 8.67, 10.63], [0.22, 11.47, 10.33], [3.64, 0.76, 9.77], [1.36, 3.4, 3.09], [8.63, 10.1, 5.33], [4.67, 8.44, 8.03], [10.19, 7.09, 9.87], [5.74, 1.48, 7.64]], "Ti": [[1.68, 11.23, 5.25], [2.67, 7.86, 0.17], [6.91, 6.71, 8.6], [8.41, 2.97, 6.56], [2.98, 3.58, 5.6], [10.07, 10.71, 8.08], [11.0, 11.33, 1.16], [11.71, 6.6, 7.17], [9.57, 9.51, 11.34], [9.83, 7.26, 1.24], [2.67, 9.74, 9.63], [7.83, 9.33, 8.72], [5.77, 11.07, 9.23], [6.43, 11.2, 3.14], [5.71, 5.98, 3.5], [1.58, 7.01, 9.34]]}}, "density": {"method": "The volume that VASP's r²SCAN gave after the learned potential's quench.", "known_error": "Against 31 measured amorphous metals it was 3% high on average, and its root-mean-square error in a change was 9%.", "g_per_cm3": 8.81}, "resistivity": {"method": "Calculated by the Kubo–Greenwood formula, in r²SCAN without spin, by our plane-wave PAW DFT code, at 500 eV on a shifted 3×3×3 mesh. The formula's delta function is broadened to a half-width of 0.1 eV at 1/e of its height. The conductivity is averaged over the axes. The structure is VASP's relaxed one, with no thermal motion, so the temperature enters only by the Fermi function. Spin–orbit coupling, localisation beyond the cell, and a real sample's impurities, voids and surfaces are left out.", "known_error": "It narrowly missed our bar on 93 measured amorphous metals with under 40% of Mn, Fe and Co. It was about 10% low on average, and the root-mean-square error of the logarithm was 26% (32% among films), against 53% for one constant. By a split made afterwards, the 71 that are based on transition metals give 21% against 28%, with 83% of clearly different pairs in the right order, where our bar is 85%. All ten that measure over 300 µΩ cm came out at 0.4 to 0.7 of that. Only one of the 93 held nitrogen, and none was a boride or phosphide of an early transition metal.", "cautions": ["Some of these results are doubtful; see the notes after them."], "at_300_k_microohm_cm": 113.0, "at_other_broadenings_microohm_cm": {"0.05 eV": 116.0, "0.2 eV": 109.0, "0.4 eV": 106.0}, "notes_on_the_results": {"cautions": ["In this cell, the program found no broadening at which the conductivity is level at 300 K.", "Among the checked alloys that were calculated at 100 to 200 µΩ cm, one constant did as well as this method (22%), so a small difference from another such alloy may not be real."]}}, "density_of_states": {"method": "Our sums over the same levels, in r²SCAN without spin, by our plane-wave PAW DFT code, each broadened by exp(−x²/s²) with s = 0.15 eV, and counting both spins.", "known_error": "It wasn't checked against measurements. A measured Sommerfeld coefficient is larger than the bare one, by the electrons' coupling to vibrations and spins.", "at_the_fermi_level_per_ev_and_atom": 0.91}, "run_times": ["r²SCAN ground state and Kubo–Greenwood sums in our DFT code (100 atoms): 362 s on 16 vCPUs (AMD EPYC)."]}